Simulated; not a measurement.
{"formula": "ZrSi2", "space_group": "Cmcm", "property": "the elastic constants, and the bulk, shear and Young's moduli", "method": {"name": "small strains, starting from the crystal as relaxed in MS2", "program": "VASP 6.6.1", "run_in": "MS2", "as_run": ["VASP strained the relaxed crystal, in MS2."], "in_general": "The cell is strained slightly along each independent direction, its atoms are relaxed, and the elastic constants are read from the stresses, in the ground state's own method and magnetic order. The moduli are Hill's means for a dense polycrystal at 0 K. They say how a perfect crystal gives at first, and nothing of when it yields or breaks. Our DFT code, VASP or ABINIT gives the forces and stresses, and our own scripts fit the constants to them. Outside our DFT code they also relax the atoms, and they correct VASP's stress for its cutoff."}, "notes": ["VASP strained the relaxed crystal, in MS2."], "structure": {"cell": {"a": 3.69, "b": 14.802, "c": 3.651}, "sites": [["Zr", "4c", 0, 0.1059, 0.25], ["Si", "4c", 0, 0.4475, 0.25], ["Si", "4c", 0, 0.7494, 0.25]], "relaxed_in": "MS2", "starting_structure": "a measured one from the Crystallography Open Database"}, "values": {"bulk_modulus_in_GPa": 131, "shear_modulus_in_GPa": 100, "Young's_modulus_in_GPa": 239}, "notes_on_the_results": {"notes": ["Elastic constants in GPa (atoms relaxed under strains of about 2%, x along a and y in the plane of a and b): C₁₁ = 243, C₁₂ = 77.4, C₁₃ = 90.2, C₂₂ = 187, C₂₃ = 69.2, C₃₃ = 296, C₄₄ = 109, C₅₅ = 131, C₆₆ = 112.", "A polycrystal, by Hill's mean: bulk modulus 131 GPa, shear modulus 100 GPa, Young's modulus 239 GPa, Poisson's ratio 0.19."]}, "run_times": {"this_calculation": ["The learned potential PET-OMat, finite-difference Hessian to precondition DFT's relaxation, 6 runs (6 atoms): 10 to 11 s each on 4 vCPUs (AMD EPYC), summing to 63 s.", "VASP, MS2 relaxation in a fixed cell for the elastic constants, 6 runs (6 atoms, 6,156 k-points): from 17 min to 46 min (both of those: 4 steps) on 32 vCPUs, summing to 2.7 h.", "Together these used 85 vCPU-hours."]}}